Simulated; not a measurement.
{"formula": "HgS", "space_group": "Pmmn", "property": "relaxed structure and formation energy", "method": {"name": "r²SCAN+rVV10", "program": "our DFT code", "known_error": "On layered crystals in our tests, it missed measured formation enthalpies by 0.08 eV per atom and volumes by 1.9% on average. Its competing phases and elements may have used any of our builds. Put on one zero, their energies agreed within 0.13 meV per atom in nine of ten, but about one magnetic run in fifty ended in another state."}, "notes": ["The values with spin–orbit coupling rest on a further run, with no atom moved. All the others leave it out. In our tests on six compounds, our DFT code and VASP differed by 0.01 eV per atom on average in the coupling's effect on the formation energy.", "The hull is built from a list of measured and predicted phases of these elements, in the same method. Most of those were relaxed by a learned potential and then loosely by DFT, which in a few left the potential's cell as it was.", "A label such as Hg1 counts that element's sites, in the structure's order."], "caution": "Some of these results are doubtful; see the notes after them.", "structure": {"origin_choice": 2, "cell": {"a": 4.221, "b": 12.604, "c": 5.672}, "sites": [["Hg", "2a", 0.25, 0.25, 0.0005], ["Hg", "4e", 0.25, 0.6094, 0.572], ["S", "2b", 0.25, 0.75, 0.2569], ["S", "4e", 0.25, 0.0692, 0.2108]], "relaxed_in": "r²SCAN+rVV10", "before_relaxation": {"source": "a calculated one from the Alexandria database", "space_group": "Pmmn", "origin_choice": 2, "cell": {"a": 4.261, "b": 13.335, "c": 6.231}, "sites": [["Hg", "2a", 0.25, 0.25, 0.1069], ["Hg", "4e", 0.25, 0.6135, 0.4202], ["S", "2b", 0.25, 0.75, 0.1344], ["S", "4e", 0.25, 0.0928, 0.3522]]}}, "values": {"formation_energy_eV_per_atom": -0.122, "energy_above_hull_meV_per_atom": 120, "cohesive_energy_eV_per_atom": 2.03, "band_gap_eV": 0.36, "gap_is_direct": true, "least_direct_gap_eV": 0.36, "density_g_per_cm3": 7.68, "volume_Å3_per_atom": 25.15, "magnetic_order": "none", "formation_energy_with_spin_orbit_eV_per_atom": -0.133, "band_gap_with_spin_orbit_eV": 0.35, "least_direct_gap_with_spin_orbit_eV": 0.35, "dimensions_of_bonding": 2, "is_polar": false, "nearest_neighbours_Å": {"Hg–S": 2.5}, "neighbours": {"Hg1": "4 S at 2.57 Å [HgS₄ tetrahedron, angles 105 to 125°]", "Hg2": "4 S (2 at 2.50, 1 at 2.52 and 1 at 3.04 Å) [HgS₄, with angles of 92, 100, 115 and 120°]", "S1": "4 Hg (2 at 2.52 and 2 at 2.57 Å)", "S2": "4 Hg (2 at 2.50, 1 at 2.57 and 1 at 3.04 Å)"}, "shortest_distances_of_other_pairs_Å": {"Hg–Hg": 3.54}, "lowest_mixture_of_other_formulas": [{"formula": "Hg3S2", "space_group": "Fdd2", "share_of_atoms": 0.833, "formation_energy_eV_per_atom": -0.1, "structure_is_from": "Alexandria"}, {"formula": "S", "share_of_atoms": 0.167}], "energy_above_that_mixture_meV_per_atom": -38}, "measured": ["Measured on HgS (hexagonal, P3121): band gap 2.0 eV (300 K).", "Measured on HgS (red HgS, P3121): band gap 2.1 eV.", "Measured on HgS (P3121): band gap 2.0 eV (red form).", "Measured on HgS (α, P3121): band gap 2.03 eV (direct).", "Measured on HgS (α (cinnabar, hexagonal), P3121): band gap 2.0 eV.", "Measured on HgS (phase not stated): cohesive energy 2.04 eV per atom (298 K).", "Measured on HgS (phase not stated): cohesive energy 391 kJ/mol (heats of formation).", "Measured on HgS (phase not stated): cohesive energy 391 kJ/mol, or 2.03 eV per atom (heats of formation).", "Measured on HgS (phase not stated): density 7.73 g/cm³.", "Measured on HgS (phase not stated): density 8.1 g/cm³.", "Measured on HgS (α (cinnabar), P3121): formation enthalpy -58.2 kJ/mol (298 K).", "Measured on HgS (cinnabar (red), P3121): formation enthalpy -13.9 kcal/mol.", "Measured on HgS (F-43m): volume 25.05 Å³/atom (diffraction)."], "notes_on_the_results": {"notes": ["DFT reaches this structure both by itself and after a learned potential has taken the relaxation's first steps. No distortion of lower symmetry was looked for, except any that an order of spins or orbitals brings, so the crystal may be unstable against one.", "With a gap as narrow as this crystal's, r²SCAN+rVV10 can put the wrong valley lowest, as it does in Ge.", "The crystal's relaxation moved far from the starting structure.", "Through its 4 S, Hg1 shares corners with 12 Hg (Hg–S–Hg 93 to 165°). Through its 4 S, Hg2 shares edges with 2 Hg, and corners with 8 Hg (Hg–S–Hg 90 to 165°).", "The strongest bonds, judged by their lengths, form layers, and the shortest contact between those is Hg–S at 3.04 Å.", "The formation energy is relative to solid Hg and orthorhombic S₈.", "The crystal lies 120 meV per atom above another structure of this formula, a measured one (COD 9012082) in space group P3_221. That structure has a formation energy of −0.242 eV per atom and 23.9 Å³ per atom, and is listed with 6 atoms in its primitive cell. On its own mesh of k-points, that structure's gap is 1.7 eV in r²SCAN+rVV10.", "No moments survive from a start with parallel spins.", "The band gap is direct, at Γ.", "Spin–orbit coupling changes the gap by at most a third, and on average narrows the direct gaps by under a third of the least one, so the bands are taken not to be inverted by it.", "In r²SCAN+rVV10, a gap as narrow as this crystal's is often half the real one, or less."]}, "run_times": {"relaxation_and_ground_state": ["The learned potential PET-MAD, first guess at the structure, which DFT may not use (12 atoms): 13 s on 4 vCPUs (AMD EPYC).", "Our DFT code, r²SCAN+rVV10 single point, 5 runs (12 atoms): from 6 s (40 k-points, light settings) to 20 s (24 k-points, spin-polarised) on 4 vCPUs (AMD EPYC), summing to 63 s.", "Our DFT code, r²SCAN+rVV10 single point, 2 runs (12 atoms, 192 k-points): 7 to 10 s each on 16 vCPUs (AMD EPYC).", "Our DFT code, r²SCAN+rVV10 relaxation, 3 runs (12 atoms): from 6 s (140 k-points, 2 steps) to 25 s (64 k-points, 15 steps) on 16 vCPUs (AMD EPYC), summing to 40 s.", "Our DFT code, r²SCAN+rVV10 relaxation, 2 runs (12 atoms): 19 s (32 k-points, 5 steps) and 29 s (24 k-points, 11 steps) on 4 vCPUs (AMD EPYC).", "Our DFT code, r²SCAN+rVV10 single point with band energies (12 atoms, 72 k-points, bands at 110 k-points): 11 s on 16 vCPUs (AMD EPYC).", "Our DFT code, r²SCAN+rVV10 single point with band energies, 2 runs (12 atoms, 72 k-points, bands at 4 k-points): 9 to 10 s each on 4 vCPUs (AMD EPYC).", "Our DFT code, r²SCAN+rVV10+SOC single point with band energies, 2 runs (12 atoms, 40 k-points): 11 s (bands at 11 k-points) and 12 s (with a search for the band edges over many further k-points) on 16 vCPUs (AMD EPYC).", "Together these used 34 vCPU-minutes."]}}